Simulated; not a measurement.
{"formula": "YSc2Al6", "space_group": "P6/mmm", "property": "plasma frequency and Fermi velocity", "method": {"name": "r²SCAN", "program": "The DFT code and BoltzTraP2 26.3.1", "known_error": "In our tests on 28 metals, its plasma frequencies missed the measured ones by 13% in the median and were mostly too high, most of all in the magnets Fe and FeSn, at 1.7 and 2.6 times the measured."}, "notes": ["BoltzTraP2 interpolated the bands from 132 irreducible k-points. The sums over the Fermi surface are at 300 K, without spin–orbit coupling. The plasma frequency is Drude's, unscreened. All electrons are taken to have one mean free path λ, which isn't calculated. Correlations that make electrons heavier are left out."], "structure": {"cell": {"a": 7.786, "c": 3.279}, "sites": [["Y", "1a", 0, 0, 0], ["Sc", "2c", "1/3", "2/3", 0], ["Al", "6k", 0.3366, 0, 0.5]], "relaxed_in": "r²SCAN", "starting_structure": "a calculated one from the Alexandria database"}, "values": {"plasma_frequency_eV": 4.58, "rms_fermi_velocity_1e5_m_per_s": 6.73, "resistivity_times_mean_free_path_1e-16_ohm_m2": 16.4, "lowest_plasma_frequency_eV": 3.79, "highest_plasma_frequency_eV": 5.86, "resistivity_times_mean_free_path_along_best_axis_1e-16_ohm_m2": 10.2, "resistivity_times_mean_free_path_along_worst_axis_1e-16_ohm_m2": 23.6}, "ground_state": {"method": "r²SCAN", "program": "dft", "energy_above_hull_meV_per_atom": 57, "magnetic_order": "none"}, "notes_on_the_results": {"notes": ["The plasma frequency is 3.79 eV in the ab plane and 5.86 along c, with a root mean square of 4.58. On their own k-mesh, these sums have 0.34 states per eV and atom at the Fermi level.", "The resistivity times λ is 23.6 × 10⁻¹⁶ Ω m² in the ab plane and 10.2 along c, with a harmonic mean of 16.4."]}, "run_times": {"this_property": ["r²SCAN single point with band energies (9 atoms, 300 k-points, bands at 56 k-points): 10 s on 4 vCPUs (AMD EPYC).", "r²SCAN single point with band energies, 2 runs (9 atoms, 300 k-points): 7 s (bands at 132 k-points) and 7 s (bands at 320 k-points) on 16 vCPUs (AMD EPYC).", "BoltzTraP2, band interpolation and Boltzmann transport, 2 runs (9 atoms, 7 bands): 6 s (56 irreducible k-points) and 7 s (132 irreducible k-points) on 4 vCPUs (AMD EPYC).", "Together these used 5.3 vCPU-minutes."]}}